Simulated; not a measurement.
{"formula": "LiNpRh2", "space_group": "P4/mmm", "property": "electric field gradients and quadrupole couplings", "method": {"name": "r²SCAN", "program": "dft", "known_error": "In our tests on 74 crystals, none a known magnet or with a U, 83 quadrupole couplings lay typically 10% from the measured ones, but small ones can be far off, and in four salts with nearly degenerate d orbitals Fe's Mössbauer splittings were mostly 1.6 to 3 times too large."}, "notes": ["The gradients are for atoms at rest. Vzz is the tensor's principal value of largest size. A coupling is the size of eQVzz/h, for the isotope's tabulated quadrupole moment Q (Stone, IAEA, INDC(NDS)-0833, 2021).", "Spin–orbit coupling is left out, which can move the gradients at and beside Np. In our tests it moved some heavy elements' by next to nothing, and Bi's in Bi₂Se₃ by over half.", "The remaining notes are on the crystal's structure and ground state.", "A partly filled 5f shell has several states in r²SCAN, and a calculation can end in one that is up to 0.1 eV per atom above the lowest, with another gap and another ranking of the magnetic orders. In our tests, r²SCAN's volumes for metals with moments on uranium, plutonium or americium ran from 6% too small to 15% too large.", "The ground state's moments on neptunium are the spins alone, without the orbital moments that spin–orbit coupling brings. The real moments on neptunium, and their order, may be quite different, and in many such metals they vanish.", "DFT can miss strong correlation in the 5f bands of neptunium, so the real states at the Fermi level may be quite different.", "r²SCAN can give a metal moments that are too large, or that the real one lacks, and can choose the wrong order."], "caution": "Some of these results are doubtful; see the notes after them.", "structure": {"cell": {"a": 4.189, "c": 3.673}, "sites": [["Li", "1a", 0, 0, 0], ["Np", "1c", 0.5, 0.5, 0], ["Rh", "2e", 0, 0.5, 0.5]], "relaxed_in": "r²SCAN", "starting_structure": "a calculated one from the Open Quantum Materials Database"}, "values": {"sites": {"Li": {"Vzz_1e21_V_per_m2": -0.22, "asymmetry": 0.01, "Vzz_axis": "along c", "isotope": "7Li", "quadrupole_coupling_size_MHz": 0.21, "highest_NQR_line_MHz": 0.105}, "Np": {"Vzz_1e21_V_per_m2": null}, "Rh": {"Vzz_1e21_V_per_m2": -12.5, "asymmetry": 0.04}}}, "ground_state": {"method": "r²SCAN", "program": "dft", "energy_above_hull_meV_per_atom": 0, "magnetic_order": "antiferromagnetic"}, "notes_on_the_results": {"notes": ["In 10²¹ V/m², Vzz comes out as +9.94 (asymmetry 0.22) at Np. That isn't given as a value, since the f shell may be partly filled, and this calculation can't be relied on for which of its orbitals are filled.", "At Rh, a coarser mesh of k-points may change the gradient by up to a quarter, or by 0.04 × 10²¹ V/m² where it is small.", "The gradients are those of the magnetic state, whose order, uneven filling of the orbitals or slight distortion can give a site a gradient or an asymmetry that the structure's symmetry forbids. Where it makes a site's atoms differ, the largest is given. Vzz runs from −12.5 to −11.4 at Rh. An NQR line leaves out the hyperfine field of that order, which would split it.", "The remaining notes are on the crystal's structure and ground state.", "In its magnetic order, a distortion strains the crystal by up to 0.4%, which is averaged out in the structure that is given."]}, "run_times": {"this_property": ["r²SCAN single point with electric field gradients (16 atoms, 720 k-points, spin-polarised): 8.8 min on 32 vCPUs (Intel Xeon).", "r²SCAN single point with electric field gradients (16 atoms, 336 k-points, spin-polarised): 69 s on 16 vCPUs (AMD EPYC).", "Together these used 5.0 vCPU-hours."]}}